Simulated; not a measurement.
{"formula": "Na3NpPu3S8", "space_group": "R-3m", "property": "band gap", "method": {"name": "HSE06, without phonons or spin–orbit coupling", "program": "dft", "known_error": "We have no test on such magnets, and in our tests on four magnetic dioxides of actinides HSE06 missed the measured gap by 0.3 eV on average."}, "notes": ["The least direct gap is taken within one spin.", "HSE06 with spin–orbit coupling isn't set up here for magnets.", "Spin–orbit coupling, which is left out, splits a partly filled f shell, and may change this gap markedly.", "Coordinates of k are in the reciprocal axes of the conventional cell.", "The remaining notes are on the crystal's structure and ground state.", "A partly filled 5f shell has several states in r²SCAN, and a calculation can end in one that is up to 0.1 eV per atom above the lowest, with another gap and another ranking of the magnetic orders.", "The ground state's moments on neptunium and plutonium are the spins alone, without the orbital moments that spin–orbit coupling brings. The real moments on neptunium and plutonium, and their order, may be quite different, or they may vanish.", "r²SCAN puts the filled 5f levels of neptunium and plutonium too high and the empty ones too low, so the real gap may be much wider than r²SCAN's.", "The ground state's two gaps alone don't show whether spin–orbit coupling has inverted the bands.", "r²SCAN+rVV10 can choose the wrong magnetic order, or give one to a crystal that really has none."], "caution": "The crystal's structure or ground state is in some doubt; see the notes after the results.", "values": {"band_gap_eV": 2.0, "gap_type": "indirect", "valence_top_at": "Γ", "conduction_bottom_at": "zone-boundary point k = (0.5, 0, 0.5)", "least_direct_gap_eV": 2.19, "least_direct_gap_at": "zone-boundary point k = (0, 0, 1.5)", "band_gap_with_spin_orbit_eV": null}, "structure": {"cell": {"a": 8.143, "c": 19.451}, "sites": [["Na", "9d", 0.5, 0, 0.5], ["Np", "3a", 0, 0, 0], ["Pu", "9e", 0.5, 0, 0], ["S", "6c", 0, 0, 0.2556], ["S", "18h", 0.1613, 0.8387, 0.0752]], "relaxed_in": "r²SCAN+rVV10", "starting_structure": "a calculated one from the Alexandria database"}, "ground_state": {"method": "r²SCAN+rVV10", "program": "dft", "energy_above_hull_meV_per_atom": 39, "band_gap_eV": 0.56, "band_gap_with_spin_orbit_eV": 0.33, "magnetic_order": "ferrimagnetic", "kind_of_order_is_decided_in_this_method": false}, "notes_on_the_results": {"notes": ["Both edges belong to the majority spin.", "The remaining notes are on the crystal's structure and ground state.", "The magnetic order is undecided, since the lowest states are too close to rank with confidence."]}, "run_times": {"this_property": ["HSE06 single point with band energies, with its SCF unconverged, 2 runs (15 atoms, 3×3×3 k-mesh, bands at 6 k-points, spin-polarised): 1.9 to 3.3 min each on 16 vCPUs (Intel Xeon).", "PBEsol+U single point, 2 runs (15 atoms, 9 k-points, spin-polarised): 2.1 to 3.0 min each on 4 vCPUs (Intel Xeon).", "PBEsol+U search for the lowest filling of the orbitals (15 atoms, 9 k-points, spin-polarised, light settings): 4.3 min on 4 vCPUs (Intel Xeon).", "HSE06 single point with band energies (15 atoms, 3×3×3 k-mesh, bands at 6 k-points, spin-polarised): 6.3 min on 16 vCPUs (AMD EPYC).", "Together these used 3.7 vCPU-hours."]}}